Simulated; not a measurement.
{"formula": "Ga2TeSe2", "space_group": "I4_1md", "property": "point defect", "of": {"defect": "Se on Ga's site"}, "method": {"name": "HSE06 supercell at one k-point, with the atoms held where r²SCAN+rVV10 left them after a search in PBEsol, and corrected for its size", "program": "VASP 6.6.1, with our DFT code for the band gap and the permittivities, and pydefect 0.10.1 for the correction", "known_error": "This sort of defect wasn't checked systematically, but donors' levels deeper than 0.1 eV were 0.3 eV from measured ones on average, and anion vacancies' 0.5 eV; it binds localised holes less deeply than our study in r²SCAN, by up to 2 eV in the widest gaps."}, "notes": ["Charges from +3 to −3 were calculated, in a supercell of 50 atoms whose images lie 10.7 Å apart. There, at one mean-value k-point, away from Γ, VASP relaxed 29 defect structures with PBEsol, and then, with r²SCAN+rVV10, the best at each charge that the defect held. A relaxation stops, often at its first step in the second functional, once it is predicted to gain under 4 meV more in the first or 8 meV in the second, and that gain is counted. One that runs out of steps may have up to 50 meV left. The size correction (after Kumagai and Oba) uses a static permittivity of 7.8 to 9.5 by axis.", "Only the nearest neighbours are listed, so longer bonds may be left out.", "The remaining notes are on the crystal's structure and ground state.", "The gap in r²SCAN+rVV10 is typically 20 to 30% too narrow, by our tests.", "With spin–orbit coupling a gap in r²SCAN+rVV10 is usually too narrow, so it needn't be nearer the real one than the gap without."], "caution": "Some of these results are doubtful; see the notes after them.", "structure": {"cell": {"a": 7.279, "c": 10.672}, "sites": [["Ga", "8b", 0, 0.2252, 0], ["Te", "4a", 0, 0, 0.5994], ["Se", "8b", 0, 0.2497, 0.2256]], "relaxed_in": "r²SCAN+rVV10", "starting_structure": "a calculated one from the Materials Project"}, "values": {"host_band_gap_eV": 2.52, "stable_charges": [0, -1, -3], "further_charges_may_be_stable": true, "transition_levels": [{"charges": "0/-1", "above_valence_band_eV": 0.73, "below_conduction_band_eV": 1.79}, {"charges": "-1/-3", "above_valence_band_eV": 1.84, "below_conduction_band_eV": 0.69}]}, "ground_state": {"method": "r²SCAN+rVV10", "program": "our DFT code", "energy_above_hull_meV_per_atom": 0, "magnetic_order": "none"}, "notes_on_the_results": {"notes": ["VASP then ran HSE06 on five of the defect's structures and on the perfect cell, with the atoms held. Those are the states that were stable in r²SCAN or might become so, and the hybrid hasn't tested any other charge. The valence-band top is the perfect cell's highest level, moved by r²SCAN's step from its k-point to the true top, and the gap of 2.5 eV is HSE06's by our DFT code. These values leave out spin–orbit coupling, which narrows the ground state's gap by 0.17 eV.", "As the Fermi level rises through the gap, the defect's charge goes from 0 to −1, then −3. (0/−1) lies 0.73 eV above the valence-band top and 1.79 eV below the conduction-band bottom. (−1/−3) lies 1.84 eV above the valence-band top and 0.69 eV below the conduction-band bottom. It takes more than one electron at once, but there the charge −2 lies 0.02 eV higher, so near that a negative U isn't shown. No positive state was found to be stable in the gap (but no starting structure put a second hole into the first one's distortion).", "Counting from the valence-band top, the study from r²SCAN+rVV10's energies, in the same gap, has (0/−1) at 0.95 eV; (−1/−2) at 1.68 eV; (−2/−3) at 1.82 eV. That study's energy at a charge of 0 isn't plain r²SCAN's, whose self-interaction tends to spread a carrier. The trapped hole's energy is taken from its orbital, as calculated in the same structure without that carrier.", "At a charge of 0, with one unpaired electron and 82% of the atoms' spin on two Se, it has 2 Se at 2.52 to 3.01 Å and 1 Te at 2.59 Å, where Ga had 3 Se at 2.41 to 2.46 Å and 1 Te at 2.57 Å (of which 1 Se is now 3.09 Å away), and lies 0.7 Å off the site. At a charge of −1, it has 1 Se at 2.47 Å, 1 Te at 2.60 Å and 1 Ga at 2.95 Å, where Ga had 3 Se at 2.41 to 2.46 Å and 1 Te at 2.57 Å (of which 2 Se are now 3.04 to 3.63 Å away), and lies 1.1 Å off the site, and one Te atom has moved 0.8 Å away from the defect's site. At a charge of −3, it has 2 Ga at 2.53 to 2.57 Å and 1 Te at 2.59 Å, where Ga had 3 Se at 2.41 to 2.46 Å and 1 Te at 2.57 Å (of which 3 Se are now 3.39 to 3.73 Å away), and lies 1.3 Å off the site, and one Te atom has moved 1.2 Å away from the defect's site.", "With self-interaction taken out, the study in r²SCAN traps a hole 0.95 eV from the valence-band top, at a charge of 0. Methods can differ by half an eV or more on such a carrier, even on one structure.", "At a charge of +3 at least one starting structure didn't settle, or rearranged the whole cell, and is left out. At a charge of +1, r²SCAN+rVV10's own state would be stable. It is left out, since this method can't put a further hole's energy on the same footing as the trapped first one's, so the defect may well turn positive.", "HSE06 often makes so wide a gap too narrow, by a few tenths of an eV or, in the widest, by over 2 eV, so levels may lie further from one edge or both than is given, and one just inside the true gap may be missed."]}, "run_times": {"this_property": ["Our DFT code, r²SCAN single point, 2 runs (10 atoms): 11 s (75 k-points) and 16 s (5×5×5 k-mesh) on 4 vCPUs (Intel Xeon 6975P-C).", "Our DFT code, r²SCAN single point with band energies, 3 runs (10 atoms, 75 k-points): from 13 s (bands at 4 k-points) to 23 s (bands at 43 k-points) on 4 vCPUs, summing to 56 s.", "Our DFT code, HSE06 single point with band energies (10 atoms, 75 k-points, bands at 1 k-point): 83 s on 16 vCPUs (AMD EPYC).", "Our DFT code, r²SCAN DFPT Γ-point phonons, permittivity and Born charges with their ground state (10 atoms, 75 k-points, further k-points of its own for the field's response): 49 s on 16 vCPUs (AMD EPYC).", "pydefect, finite-size charge corrections, 41 runs: 2 to 3 s each on 4 vCPUs, summing to 98 s.", "Its runs, timed or not, include those on the perfect crystal, and the semilocal search for the defect's structures."]}}